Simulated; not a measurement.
{"formula": "Ca2IrSi2", "space_group": "C2/m", "property": "orbital make-up of the electronic states", "method": {"name": "r²SCAN, with Löwdin's projections of the states", "program": "our DFT code", "known_error": "In our tests on 61 crystals, our DFT code and VASP agreed within 0.05 eV on a centre and 1 point on a share nine times in ten, but another choice of orbitals often changes a share by 10 to 60% of itself, and typically moves a centre by 0.1 eV, or by 0.3 for an early metal's d and 0.7 for a metal's p."}, "notes": ["Our DFT code projects the states on free atoms' orbitals, made orthogonal by Löwdin's method, and our own script averages over energy, so counts and shares are approximate.", "A shell's centre is the mean energy of the middle 80% of its filled states, over all its element's atoms, and its marks are the means around their 10% and 90% points. Its count includes its share of the bonds, so a formally empty shell has one too.", "Energies are from the Fermi level, and states are counted down to −12 eV, or −17 for Si 3p. A shell may have gaps between its marks, so its centre is a mean and needn't be a level. Weight in a distant band can pull a mark far out, and the centre too.", "Densities of states are of both spins, and are converged to about 5%, except beside narrow peaks and in dips. Those at the Fermi level are averaged over about 0.1 eV, so beside a steep edge they take in its tail.", "The rest of the states lies in shells that aren't named, such as most elements' outer s, or in no orbital, as between the atoms. Most metals' empty p shells aren't projected on, so their neighbours' counts and shares take in part of that weight.", "The empty d shell of Ca is projected on for the shares, and not for the counts.", "The d shell of Ca is wide enough to take in part of the neighbours' states, so its weight at the Fermi level can be too high.", "These states are calculated without spin–orbit coupling, which would split Ir 5d."], "values": {"filled_shells": {"Ir 5d": {"electrons_per_atom": 8.3, "centre_eV": -3.18, "lower_mark_eV": -5.3, "upper_mark_eV": -1.2}, "Si 3p": {"electrons_per_atom": 3.4, "centre_eV": -2.81, "lower_mark_eV": -5.6, "upper_mark_eV": -0.6}}, "states_at_the_fermi_level_per_eV_per_atom": 0.35, "mean_states_per_eV_per_atom_in_ranges_from_the_fermi_level": {"−1.5 to 0 eV": 0.52, "−0.3 to 0 eV": 0.45, "0 to 0.3 eV": 0.26, "0 to 1.5 eV": 0.4}, "shares_at_the_fermi_level_percent": {"Si 3p": 35, "Ca 3d": 32, "Ir 5d": 21, "the rest": 13}, "states_at_the_fermi_level_per_eV_per_atom_of_its_element": {"Ca 3d": 0.28, "Ir 5d": 0.36, "Si 3p": 0.3}}, "structure": {"cell": {"a": 10.921, "b": 4.253, "c": 10.206, "beta": 120.22}, "sites": [["Ca", "4i", 0.0096, 0, 0.1785], ["Ca", "4i", 0.1858, 0, 0.6065], ["Ir", "4i", 0.2747, 0, 0.1255], ["Si", "4i", 0.3447, 0, 0.9385], ["Si", "4i", 0.4986, 0, 0.3777]], "relaxed_in": "r²SCAN", "starting_structure": "a calculated one from the Open Quantum Materials Database"}, "ground_state": {"method": "r²SCAN", "program": "our DFT code", "energy_above_hull_meV_per_atom": 25, "magnetic_order": "none"}, "notes_on_the_results": {"notes": ["Within 1.5 eV of the Fermi level the density of states, per eV and atom and averaged over about 0.1 eV, is highest (0.88) at the upper end of that range. Within 1.5 eV of the Fermi level it is lowest (0.24) at +0.20 eV."]}, "run_times": {"this_property": ["Our DFT code, r²SCAN single point with density of states, 2 runs (10 atoms, 9×9×9 k-mesh, 17×17×17 k-mesh for the density of states): 72 to 79 s each on 16 vCPUs (AMD EPYC).", "Of these, the runs added for the analysis of the shells (methods run: r²SCAN) used 21 vCPU-minutes.", "Of these, the runs added for the analysis of the Fermi level (methods run: r²SCAN) used 19 vCPU-minutes.", "A calculation may also rest on runs that weren't added for it."]}}